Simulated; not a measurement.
{"formula": "LaTiAsO2", "space_group": "Cmcm", "property": "surface energy and work function", "of": {"face": "(0 0 1)", "termination": "half a plane of LaAs, with O at 1.42 Å beneath it as cut"}, "method": {"name": "r²SCAN on a slab", "program": "dft", "known_error": "In our r²SCAN tests, work functions were 0.2 eV too low on average and up to 0.7 (37 faces of 16 crystals), and five elements' mean surface energies within 21% of measurement; compounds' are untested."}, "notes": ["The surface stress is rough: in our test on one face of a metal, it went from 0.8 to 1.9 N/m with the mesh and the thickness.", "The cut leaves half of one plane on each side, and a face that ends in a whole plane can have very different values.", "The cut breaks 13.5 La–O (2.50 to 2.53 Å), 9.0 Ti–As (2.65 Å) and 4.5 La–As (3.29 Å) bonds per nm², for the two new faces together.", "The slab is bare and stoichiometric. A learned potential (PET-OMat) chose its cut and starting positions, from which r²SCAN relaxed it. A reconstruction may have been missed, and no other thickness was tried."], "caution": "The crystal's structure or ground state is in some doubt; see the notes after the results.", "values": {"surface_energy_J_per_m2": 1.4, "work_function_eV": 4.01, "tensile_surface_stress_averaged_over_directions_N_per_m": 0.0, "outer_atoms_move_out_from_slab_middle_A": {"La": -0.25, "As": 0.08}}, "structure": {"cell": {"a": 3.796, "b": 11.726, "c": 7.131}, "sites": [["La", "4c", 0, 0.2733, 0.25], ["Ti", "4a", 0, 0, 0], ["As", "4c", 0, 0.5441, 0.25], ["O", "8f", 0, 0.1583, 0.5503]], "relaxed_in": "r²SCAN", "starting_structure": "a guess, made by putting other elements into another crystal's structure, and relaxing or resizing it with learned potentials", "slab": {"atoms": 40, "thickness_A": 14.3, "surface_cell": {"a": 6.16, "b": 7.59, "gamma": 107.9}}}, "ground_state": {"method": "r²SCAN", "program": "dft", "energy_above_hull_meV_per_atom": 0, "magnetic_order": "none"}, "notes_on_the_results": {"notes": ["Another cut of this face gives 1.21 J/m², as the mean of its two sides.", "The remaining notes are on the crystal's structure and ground state.", "The ground state's bands, in r²SCAN, touch or overlap only slightly, and that functional can close a real gap."]}, "run_times": {"this_property": ["The learned potential PET-OMat, first guess at the structure, which DFT may not use (10 atoms): 8 s on 4 vCPUs (Intel Xeon).", "The learned potential PET-OMat, screening and relaxations of candidate slabs, 3 runs (at most 112 atoms): from 41 s (1 face) to 5.8 min (15 faces) on 16 vCPUs (AMD EPYC), summing to 7.6 min.", "r²SCAN relaxation in a fixed cell, 4 runs (cell with vacuum): from 71 s to 2.1 min (both of those: 40 atoms, 30 k-points, 8 steps) on 16 vCPUs (AMD EPYC), summing to 6.3 min.", "r²SCAN single point, 7 runs: from 38 s (20 atoms, 720 k-points) to 1.9 min (50 atoms, 54 k-points, cell with vacuum) on 16 vCPUs (AMD EPYC), summing to 8.5 min.", "r²SCAN single point with band energies, 3 runs (cell with vacuum): from 58 s (60 atoms, 40 k-points, bands at 14 k-points) to 2.3 min (40 atoms, 72 k-points, bands at 20 k-points) on 16 vCPUs (AMD EPYC), summing to 5.1 min.", "Together these used 7.3 vCPU-hours.", "These runs were for 4 cuts of its faces together."]}}